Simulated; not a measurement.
{"formula": "SrSi2O5", "space_group": "Cmce", "property": "Seebeck coefficient against doping and temperature", "of": {"carriers": "holes"}, "method": {"name": "Boltzmann equation at a constant relaxation time, on HSE06's bands with spin–orbit coupling, as our own script fitted them to its levels and r²SCAN's", "program": "The DFT code and BoltzTraP2 26.3.1", "known_error": "In our only tests with gaps over 1 eV in r²SCAN, on three oxides and TiCoSb, whose gaps reach 2.2 eV, it fell short of all 14 measured coefficients, typically by a third. Our checks add no k-points between the lines that a note describes, so a value can occasionally be off by several times what they show, above all where many bands cross near an edge, as in a supercell."}, "notes": ["Each mass is that of one parabolic band with as many holes and the same conductivity or Seebeck coefficient.", "While one sign of carrier conducts, the coefficient depends on how the relaxation time changes with energy, and not on its length. The second set of values has scattering in proportion to the density of states, which in doped crystals missed measurements by more, nearly always falling short, and sometimes had the wrong sign.", "Doping only moves the Fermi level in the static crystal's bands, which is crude at 10²¹ per cm³. Phonon drag and polarons are left out, and whether the crystal can be so doped or so heated isn't calculated.", "The remaining notes are on the crystal's structure and ground state.", "The gap in r²SCAN is typically 20 to 30% too narrow, by our tests."], "caution": "Some of these results are doubtful; see the notes after them.", "values": {"net_doping_per_cm3": [1e+18, 1e+19, 1e+20, 1e+21], "seebeck_coefficient_microvolt_per_K": {"300 K": [651, 453, 257, 76], "600 K": [719, 521, 323, 133], "900 K": [767, 569, 371, 181]}, "seebeck_coefficient_with_scattering_by_density_of_states_microvolt_per_K": {"300 K": [610, 412, 221, 56], "600 K": [685, 487, 290, 99], "900 K": [726, 528, 330, 137]}, "seebeck_coefficient_by_axis_microvolt_per_K": {"a": {"300 K": [652, 454, 258, 75], "600 K": [716, 518, 320, 127], "900 K": [758, 560, 362, 168]}, "b": {"300 K": [662, 464, 269, 93], "600 K": [749, 551, 354, 172], "900 K": [826, 627, 430, 247]}, "c": {"300 K": [579, 381, 183, null], "600 K": [null, null, null, null], "900 K": [null, null, null, null]}}, "conductivity_over_relaxation_time_1e18_per_ohm_m_s": {"300 K": [0.015, 0.14, 1.4, 12], "600 K": [0.012, 0.12, 1.2, 10], "900 K": [0.0097, 0.096, 0.95, 8.5]}, "conductivity_over_relaxation_time_by_axis_1e18_per_ohm_m_s": {"a": {"300 K": [0.038, 0.38, 3.7, 31], "600 K": [0.031, 0.31, 3.0, 26], "900 K": [0.025, 0.24, 2.4, 21]}, "b": {"300 K": [0.0044, 0.043, 0.43, 4.1], "600 K": [0.0041, 0.041, 0.4, 3.9], "900 K": [0.0041, 0.041, 0.41, 4.1]}, "c": {"300 K": [0.0012, 0.012, 0.11, null], "600 K": [null, null, null, null], "900 K": [null, null, null, null]}}, "fermi_level_below_the_valence_band_top_eV": {"300 K": [-0.13, -0.07, -0.01, 0.09], "600 K": [-0.32, -0.2, -0.08, 0.07], "900 K": [-0.53, -0.35, -0.17, 0.03]}, "conductivity_mass_in_electron_masses": {"300 K": [1.9, 1.9, 2.0, 2.4], "600 K": [2.4, 2.4, 2.4, 2.8], "900 K": [2.9, 2.9, 3.0, 3.3]}, "seebeck_mass_in_electron_masses": {"300 K": [3.4, 3.4, 3.3, 2.6], "600 K": [2.9, 2.9, 2.8, 2.6], "900 K": [2.8, 2.8, 2.8, 2.7]}, "highest_power_factor_over_relaxation_time_1e10_W_per_m_K2_s": {"300 K": 12, "600 K": 19, "900 K": 28}, "doping_at_that_power_factor_per_cm3": {"300 K": 3e+20, "600 K": 6e+20, "900 K": 1e+21}, "seebeck_coefficient_at_that_power_factor_microvolt_per_K": {"300 K": 169, "600 K": 178, "900 K": 181}, "gap_of_these_bands_eV": 6.23}, "structure": {"cell": {"a": 5.242, "b": 9.29, "c": 13.467}, "sites": [["Sr", "8f", 0, 0.1591, 0.0836], ["Si", "8f", 0, 0.008, 0.6381], ["Si", "8f", 0, 0.1764, 0.8172], ["O", "8e", 0.25, 0.2515, 0.25], ["O", "8f", 0, 0.0144, 0.7569], ["O", "8f", 0, 0.1626, 0.3977], ["O", "16g", 0.2455, 0.0924, 0.9066]], "relaxed_in": "r²SCAN", "starting_structure": "a measured one from the Crystallography Open Database"}, "ground_state": {"method": "r²SCAN", "program": "dft", "energy_above_hull_meV_per_atom": 117, "magnetic_order": "none"}, "notes_on_the_results": {"notes": ["The bands are r²SCAN's, corrected by a fit to HSE06's own levels at 36 k-points. Near the edges the fit misses a point that is left out of it by about 2 meV, on average.", "The bands have a gap of 6.23 eV, against a gap of 5.20 eV in r²SCAN with spin–orbit coupling.", "The sums count the calculated bands' states within 1.2 eV of the band edges, with BoltzTraP2's limit on the Fermi function's argument (fd._FD_XMAX) set to 60. For the second set, our script finds the mean squared velocity at each energy in bins of 0.005 meV, on up to eight randomly shifted k-meshes.", "BoltzTraP2 interpolated the bands from 210 k-points that symmetry leaves distinct, and misses further points near the edges by about 1 meV. The crystal's lattice planes lie up to 13.5 Å apart, so each k-point near a band edge was put on a line of 12 across the zone, at right angles to those planes. As a check, the sums were repeated with lines of half as many, and with a Fourier series that is smoother from one line to the next, each time with other random shifts. That changes the given tables of Seebeck coefficients and conductivities by 5% or less, with a coefficient's size taken as at least 86 μV/K and at most 500. Any that it changes by over 5%, or doesn't give, is null, as is an axis's coefficient wherever its conductivity is. So is any mass or power factor that rests on one, or itself changes by over 10%, or whose best doping isn't settled. The values along an axis are null wherever it conducts under 2% as well as the best, since the fit's errors of a few meV can exceed the bands' own dispersion along it.", "The values without an axis are for grains of all orientations side by side. It can conduct under 5% as well along c as it does at best, so the coefficient there is of little use.", "The highest power factor is sought among the dopings of 10¹⁷ to 10²¹ per cm³ that give the coefficient the carriers' own sign, and leave the Fermi level within 0.5 eV of the gap. At 900 K it is still rising at one of those limits.", "The remaining notes are on the crystal's structure and ground state.", "Learned potentials relaxed some other structures of this formula and put them higher, and DFT didn't calculate them, so one may still be lower."]}, "run_times": {"this_property": ["r²SCAN+SOC single point with band energies, 7 runs (32 atoms, 30 k-points): from 16 s (bands at 7 k-points) to 3.0 min (bands at 61 k-points) on 16 vCPUs, summing to 8.6 min.", "Gaussian-process model of a hybrid's correction to the bands, 3 runs: 1 to 2 s each on 4 vCPUs (AMD EPYC), summing to 4 s.", "HSE06+SOC single point with band energies, 3 runs (32 atoms, 12 k-points, light settings): from 1.9 min (bands at 9 k-points) to 3.1 min (bands at 12 k-points) on 32 vCPUs (AMD EPYC), summing to 7.0 min.", "BoltzTraP2, band interpolation and Boltzmann transport, 3 runs (32 atoms, 15 bands): from 23 s to 28 s (both of those: 210 irreducible k-points) on 4 vCPUs (AMD EPYC), summing to 75 s.", "Together these used 6.1 vCPU-hours."]}}